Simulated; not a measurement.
{"formula": "In2AlSb3", "space_group": "I-4m2", "property": "lattice thermal conductivity", "of": {"temperature_K": 600}, "method": {"name": "the phonons' Boltzmann equation with three-phonon, four-phonon and isotope scattering, and wave-like tunnelling between branches, on forces from r²SCAN+rVV10", "program": "The DFT code, phono3py 4.13 and FourPhonon 1.3, with our own scripts for the force constants", "known_error": "In our test of r²SCAN near 300 K on 44 crystals that are bonded in three dimensions, it lay typically 13% above single crystals' measured values and 50% above polycrystals', and one in ten was off by a factor of 2."}, "notes": ["In and Al are ordered here on sites with like surroundings, over which a real sample may mix them at random. The conductivity is the ordered model's. Scattering by disorder is left out, so the disordered alloy's may be several times lower, above all where it mixes unlike masses.", "The conductivity is a mean over directions, for the perfect lattice as it is at 0 K, whether or not that survives to this temperature.", "The force constants were fitted to the forces in 156 randomly displaced supercells, with Born charges found by perturbation theory with r²SCAN.", "The strongest bonds set the cubic forces' share, which says little of a loosely held atom.", "The carriers' medians are weighted by the heat that each mode carries, and that of the free path needn't be the product of the other two. These medians follow whichever modes still carry the heat, so more scattering can raise them.", "Branches are counted from the lowest at each wavevector.", "The phonons' mesh has 1,734 wavevectors, and a listed mode's share of the heat is that of all its equivalent wavevectors together. The modes nearest Γ also stand for the longer waves that the mesh misses, so their shares, and those of the lowest frequencies, depend on the mesh. The four-phonon rates are sampled at random, so the lifetime and share of a mode that is scattered mostly that way can be far off.", "Tunnelling between branches is in the conductivity, and is left out of the shares of the heat and of the medians.", "The grains' walls are taken to scatter every phonon. The values by axis within one grain have the bulk crystal's tunnelling.", "An element's sites are numbered in the order in which the structure lists them.", "Wavevectors q are in the reciprocal axes of the conventional cell.", "The values leave out spin–orbit coupling.", "The remaining notes are on the crystal's structure and ground state.", "Without spin–orbit coupling, a narrow gap in r²SCAN+rVV10 of a compound of Sb, Te, Hg or Tl can be too wide as well as too narrow.", "With spin–orbit coupling a gap in r²SCAN+rVV10 is usually too narrow, so it needn't be nearer the real one than the gap without."], "values": {"conductivity_W_per_m_K": 4.8, "conductivity_by_axis_W_per_m_K": {"a": 5.6, "b": 5.6, "c": 3.4}, "isotopically_pure_conductivity_W_per_m_K": 4.8, "conductivity_in_100_nm_grains_W_per_m_K": 2.5, "conductivity_by_axis_within_one_100_nm_grain_W_per_m_K": {"a": 2.9, "b": 2.9, "c": 1.6}, "frequency_below_which_heat_is_carried_in_100_nm_grains_cm-1": {"50%": 43, "90%": 104}, "percent_of_heat_by_the_lowest_three_branches_in_100_nm_grains": 54, "lattice_thermal_diffusivity_mm2_per_s": 3.9, "isochoric_heat_capacity_MJ_per_m3_K": 1.25, "heat_carriers": {"median_free_path_nm": 100, "median_speed_km_per_s": 1.9, "median_lifetime_ps": 47, "percent_of_heat_capacity_that_carries_half_the_heat": 0.83}, "frequency_below_which_heat_is_carried_cm-1": {"50%": 29, "90%": 76}, "percent_of_heat_by_frequency_cm-1": {"0 to 20": 29, "20 to 40": 38, "40 to 60": 17, "60 to 80": 7, "80 to 100": 3, "100 to 120": 3, "over 120": 3}, "percent_of_heat_by_branch": {"1": 27, "2": 25, "3": 21, "4": 7, "5": 4, "6": 5, "7 to 18": 12}, "modes_that_carry_the_most_heat": [{"branch": 3, "at": "q = (1/17, 0, 0)", "equivalent_wavevectors": 4, "frequency_cm-1": 18, "speed_km_per_s": 4.1, "lifetime_ps": 250, "percent_of_heat": 6.7}, {"branch": 1, "at": "q = (1/17, 0, 1/3)", "equivalent_wavevectors": 8, "frequency_cm-1": 13, "speed_km_per_s": 1.9, "lifetime_ps": 220, "percent_of_heat": 2.7}, {"branch": 3, "at": "q = (1/17, 1/17, 0)", "equivalent_wavevectors": 4, "frequency_cm-1": 24, "speed_km_per_s": 3.8, "lifetime_ps": 130, "percent_of_heat": 2.7}, {"branch": 2, "at": "q = (1/17, 0, 0)", "equivalent_wavevectors": 4, "frequency_cm-1": 10, "speed_km_per_s": 2.4, "lifetime_ps": 280, "percent_of_heat": 2.6}, {"branch": 1, "at": "q = (1/17, 0, 0)", "equivalent_wavevectors": 4, "frequency_cm-1": 7, "speed_km_per_s": 1.7, "lifetime_ps": 550, "percent_of_heat": 2.6}, {"branch": 3, "at": "q = (1/17, 0, 1/3)", "equivalent_wavevectors": 8, "frequency_cm-1": 29, "speed_km_per_s": 4.0, "lifetime_ps": 44, "percent_of_heat": 2.5}, {"branch": 1, "at": "q = (2/17, 1/17, 1/3)", "equivalent_wavevectors": 16, "frequency_cm-1": 20, "speed_km_per_s": 2.0, "lifetime_ps": 120, "percent_of_heat": 2.2}, {"branch": 2, "at": "q = (1/17, 0, 1/3)", "equivalent_wavevectors": 8, "frequency_cm-1": 14, "speed_km_per_s": 1.9, "lifetime_ps": 150, "percent_of_heat": 2.0}], "heat_capacity_weighted_anharmonic_linewidth_percent_of_frequency": 2.0, "cubic_forces_at_classical_thermal_displacements_percent_of_harmonic": 25, "four_phonon_percent_of_heat_carrying_phonons_scattering": 31, "tunnelling_percent_of_conductivity": 2}, "structure": {"cell": {"a": 4.519, "c": 19.214}, "sites": [["In", "4e", 0, 0, 0.3365], ["Al", "2a", 0, 0, 0], ["Sb", "2c", 0, 0.5, 0.25], ["Sb", "4f", 0, 0.5, 0.5762]], "relaxed_in": "r²SCAN+rVV10", "starting_structure": "a calculated one, made by putting other elements into a structure from the Materials Project or the Crystallography Open Database and relaxing it with the learned potential PET-OMat"}, "ground_state": {"method": "r²SCAN+rVV10", "program": "dft", "energy_above_hull_meV_per_atom": 8, "magnetic_order": "none"}, "notes_on_the_results": {"notes": ["The conductivity would be 57% higher without four-phonon scattering, and 1% lower in the relaxation-time approximation.", "Our own correction for the longest sound waves, which phono3py's mesh samples poorly, gives 12% of the conductivity.", "Tunnelling isn't calculated again for the mean values without four-phonon scattering, with one isotope of each element and in grains, but is held at 0.10 W/(m K).", "By the fitted force constants, the lowest optical mode at Γ is 40 cm⁻¹, moving the atoms mostly perpendicular to c, with 54% of its kinetic energy on In and 45% on Sb (25% on Sb1 and 20% on Sb2); and the lowest mode of the waves that double the cell, at q = (1/2, 0, 1/2), is 31 cm⁻¹, moving the atoms mostly perpendicular to c, with 50% of its kinetic energy on In and 49% on Sb (39% on Sb1 and 10% on Sb2). Under 40 cm⁻¹ the fit can be off by tens of cm⁻¹, and can hide a weak instability.", "A separate calculation of its harmonic spectrum, by frozen waves, found no imaginary mode at its own wavevectors."]}, "run_times": {"this_property": ["Drawing of randomly displaced supercells: 1 s on 4 vCPUs (AMD EPYC).", "r²SCAN+rVV10 single point, 80 runs: from 7 s (30 atoms, 2×2×2 k-mesh) to 31 s (30 atoms, 3×3×3 k-mesh) on 16 vCPUs, summing to 14 min.", "r²SCAN+rVV10 single point, 80 runs: from 12 s (18 atoms, 12 k-points) to 40 s (24 atoms, 8 k-points) on 4 vCPUs (AMD EPYC), summing to 25 min.", "r²SCAN DFPT permittivity and Born charges with their ground state (6 atoms, 243 k-points, further k-points of its own for the field's response): 36 s on 16 vCPUs (AMD EPYC).", "phono3py and FourPhonon, phonon Boltzmann transport with three-phonon scattering and randomly sampled four-phonon processes, after a fit of force constants to given forces (6 atoms, 1,734 three-phonon q-points): 3.4 min on 16 vCPUs (AMD EPYC).", "Together these used 6.5 vCPU-hours."]}}